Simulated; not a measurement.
{"material": "amorphous P₁₀Se₆₀Te₃₀", "nominal_atomic_percent": {"P": 10.0, "Se": 60.0, "Te": 30.0}, "how_its_cells_were_made": "A learned potential (a NEP) cooled 6 melts of about 100 atoms (starting temperature 1200 K) at 0.7 K/ps, under 0.3 GPa, and another, PET-MAD, annealed them. VASP, in r²SCAN+rVV10 without spin, then relaxed each glass's atoms and volume at 0 K. The melts were cooled under a load, which was chosen to bring six trial glasses near their measured densities. So fast a quench leaves more disorder than a real glass has, and the composition may really crystallise or unmix.", "cell": "Number 2 of 6. One cell's values scatter about the glass's.", "atoms_in_the_cell": {"P": 10, "Se": 60, "Te": 30}, "structure": {"method": "A learned potential's quench, last relaxed in r²SCAN+rVV10 by our DFT code.", "cubic_cell_side_angstrom": 14.69, "positions_angstrom": {"P": [[0.42, 5.82, 13.88], [4.87, 3.22, 2.59], [13.88, 3.74, 8.5], [13.71, 0.15, 4.18], [4.11, 3.21, 12.21], [6.79, 6.98, 10.46], [10.38, 8.8, 13.53], [10.85, 1.78, 13.33], [0.42, 10.28, 8.36], [6.06, 8.25, 7.54]], "Se": [[0.85, 13.5, 3.79], [12.98, 13.66, 5.97], [9.43, 8.75, 11.54], [10.54, 13.0, 3.54], [3.59, 2.41, 6.07], [2.15, 9.32, 9.25], [9.31, 2.47, 7.65], [9.98, 10.75, 3.13], [5.59, 3.89, 13.74], [12.07, 1.04, 0.23], [5.62, 1.66, 11.41], [1.16, 6.44, 1.21], [1.97, 6.02, 12.44], [10.44, 3.98, 13.58], [8.38, 14.06, 3.1], [4.29, 9.29, 14.57], [8.21, 3.47, 3.54], [3.5, 9.23, 3.55], [11.53, 10.1, 7.96], [13.27, 9.12, 9.14], [11.79, 12.71, 10.13], [4.5, 6.83, 10.54], [12.35, 2.16, 8.1], [14.21, 3.74, 14.28], [11.57, 7.0, 14.16], [13.41, 4.88, 10.41], [7.94, 1.89, 0.51], [9.81, 12.53, 11.39], [9.29, 9.61, 5.13], [2.7, 1.7, 13.29], [13.95, 5.21, 6.83], [6.96, 12.48, 4.02], [5.11, 5.46, 3.13], [1.14, 2.76, 8.78], [7.66, 12.03, 0.07], [7.03, 9.06, 9.45], [7.28, 7.64, 12.63], [0.24, 12.34, 9.14], [13.74, 3.93, 3.12], [0.32, 10.49, 6.13], [0.76, 10.28, 1.46], [9.05, 8.79, 0.53], [8.87, 0.62, 13.49], [14.63, 1.9, 5.31], [4.14, 4.81, 9.33], [4.25, 0.12, 6.02], [11.93, 10.44, 13.14], [1.61, 0.14, 1.98], [3.16, 14.01, 9.69], [3.62, 12.71, 14.25], [6.23, 10.15, 6.29], [6.35, 2.09, 3.96], [8.73, 0.84, 6.02], [7.36, 12.66, 8.4], [2.98, 2.8, 3.81], [11.63, 1.6, 11.19], [5.86, 11.35, 11.48], [0.16, 14.11, 0.27], [13.6, 7.15, 12.86], [7.79, 7.0, 6.69]], "Te": [[8.17, 14.15, 10.32], [4.24, 13.08, 1.97], [0.52, 2.51, 12.3], [3.37, 5.84, 7.05], [9.3, 13.21, 6.88], [3.74, 10.43, 5.78], [11.12, 5.85, 9.97], [14.48, 0.53, 7.6], [10.0, 2.14, 2.2], [3.81, 10.0, 12.18], [6.17, 10.99, 1.84], [2.29, 7.09, 4.19], [0.97, 6.78, 8.07], [13.41, 6.41, 2.35], [6.53, 4.86, 6.17], [14.45, 8.22, 4.67], [0.79, 11.73, 14.15], [6.81, 6.41, 1.46], [11.62, 3.81, 4.6], [7.12, 3.51, 8.5], [6.08, 13.32, 13.16], [11.67, 11.9, 0.49], [13.26, 14.37, 11.47], [5.01, 6.61, 14.02], [10.56, 6.17, 3.62], [11.28, 8.26, 5.95], [2.37, 13.48, 7.31], [9.33, 4.2, 11.28], [4.94, 1.13, 8.98], [12.97, 10.3, 2.38]]}}, "density": {"method": "The volume that VASP's r²SCAN+rVV10 gave after the learned potential's quench.", "known_error": "It was about 4% under the measured density in 32 chalcogenide glasses and films.", "g_per_cm3": 4.65}, "thermal_conductivity": {"method": "Calculated by the harmonic theory of Allen and Feldman, in r²SCAN+rVV10 without spin, by our plane-wave PAW DFT code. That relaxed the cell's atoms again at its volume, to 0.003 eV/Å, and found its force constants by perturbation theory, at 300 eV and Γ. They were interpolated to 4×4×4 wavevectors, with the long-ranged forces of the Born charges. A mode's diffusivity sums its couplings to the others by the heat flux, and we gave that sum's delta function a Gaussian's standard deviation of 0.34 meV, which is four spacings of the lower half of the modes. The modes have Bose–Einstein statistics, and the structure is frozen at every temperature. Anharmonicity, the long free paths of sound waves, any electrons' heat and a film's interfaces are left out.", "known_error": "It usually reads low, and it failed its check on changes. For about 35 chalcogenide glasses and films at room temperature, it gave a median of about 0.75 of the measured value, and 0.6 to 1.15 for eight in ten. Most bulk selenides read about 0.7, as did Ge₂Sb₂Te₅, the best-measured film, while one laboratory's films and two Te-rich glasses mostly read high. It followed the changes among bulk Ge–Ga–Se glasses, but among like tellurides it did worse than assuming none. Other temperatures are unchecked, and many such glasses soften or crystallise below 600 K.", "at_300_k_w_per_m_k": 0.14, "along_x_y_and_z_at_300_k_w_per_m_k": [0.146, 0.131, 0.144], "by_temperature_w_per_m_k": {"100 K": 0.132, "150 K": 0.137, "200 K": 0.139, "250 K": 0.14, "300 K": 0.14, "400 K": 0.141, "500 K": 0.141, "600 K": 0.141}, "notes_on_the_results": {"cautions": ["It had an imaginary mode of 3.8 cm⁻¹ at Γ, and was pushed along that and relaxed again."]}}, "dielectric_response": {"method": "Perturbation theory in r²SCAN+rVV10 by our DFT code, on one shifted k-point, with the ions' part from the harmonic modes at Γ. One soft mode can dominate that part in a cell.", "known_error": "These weren't checked against measurements, and defect levels in a quenched cell's gap can inflate them. In 99 chalcogenide cells the electronic constant was a median 6% above that of a method in VASP, and the static one 9%. In this cell, the program warned that the k-points may be too few for this response.", "electronic_dielectric_constant": 11.4, "static_dielectric_constant": 26.0, "mean_born_charges_e": {"P": 1.77, "Se": -0.79, "Te": 1.0}}, "run_times": ["r²SCAN+rVV10 relaxation, perturbation theory with a field and Allen–Feldman sums in our DFT code (100 atoms): 2,787 s on 16 vCPUs (AMD EPYC)."]}